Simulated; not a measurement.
{"property": "hyperfine couplings of a paramagnetic defect, as ESR and ENDOR would see them", "host": "zinc-blende GaP", "formula": "GaP", "defect": "Cd on a site of Ga next to Zn on a site of Ga", "symbol": "Cd_Ga–Zn_Ga", "charge": -1, "spin_S": "1/2", "method": "Every coupling is calculated by DFT, and not measured, in the plane-wave PAW program VASP 6.6.1 (a patched build), with the tensors as in Szász, Hornos, Marsman and Gali (Phys. Rev. B 88, 075202). Each is under its method's name: the screened hybrid HSE06; DD-PBE0, an unscreened hybrid with a share of 1/ε∞ = 0.107 of exact exchange (with ε∞ from r²SCAN in our DFT code); the meta-GGA r²SCAN; or the GGA PBEsol. With less exact exchange a trapped carrier tends to spread further. The cell has 216 sites, on r²SCAN's lattice from our DFT code, with one mean-value k-point, a cutoff of 400 eV and the PAW files Cd_GW, Ga_GW, P_GW and Zn_GW. The starting structure and the spin came from an earlier search over sites, shapes and spins, in r²SCAN and HSE06 in our DFT code. HSE06 relaxed it at that spin, aiming at forces under 0.05 eV/Å. Each method was then made self-consistent at that one structure and spin, from HSE06's orbitals. To show the one k-point's error, which is probably smaller in the hybrids, PBEsol was also run on a 2×2×2 Monkhorst–Pack mesh. It leaves out the frozen core's polarisation at Cd, Ga, P and Zn. No quadrupole coupling is given for Ga, as the field gradient there depends too much on the PAW file or on spin–orbit coupling. The calculation is scalar-relativistic, with no spin–orbit coupling, and so has no g shift and no orbital term. It has no vibrations either. Nuclear spins, moments and abundances are from EasySpin's table, after Stone (IAEA INDC(NDS)-0658 and 0650). For Zn the quadrupole moment is from Stone's later table (INDC(NDS)-0833).", "lab_check": "For nuclei other than transition-metal guests' own, the method passed its check against 73 measured couplings of 45 centres: HSE06's median error in a coupling's size was 7%, with 65 within 30%. DD-PBE0's was 7%, r²SCAN's 10% and PBEsol's 19%. HSE06's median error in 16 measured quadrupole couplings' sizes was 8%, and 58 of 71 centres had the point group of their source's model. Signs weren't checked, and many of the measured values were read from abstracts or from others' tables. Another 8 measured centres have no finished calculation.", "known_error": "In tests in HSE06 on a few centres, the largest coupling of the atom with the most spin changed by up to 7% in a cell twice as large (5 centres, in SiC, AlN, Si₃N₄ and HfO₂), by up to 3% with a higher cutoff and finer grids (9 centres), and by under 1% when relaxed further (10). In the first two of those tests, weaker couplings changed by up to 11% and 6%. All of those were at the Γ point. For five more centres in smaller cells of InGaZnO₄, In₂O₃ and ZnO, three of them at a mean-value point, the higher cutoff and finer grids changed none by over 4%. In narrower gaps the spin reaches further, and the errors are larger: for Se⁺ in Si, in PBEsol, 512 sites on a mesh changed the nearest Si's coupling by about 20%, and a weaker one by over a factor of two. Each PAW file was tested on a few small radicals or free ions, against all-electron X2C in PySCF in the same functional, with the coupling's operator by our own code. Each isotope below has VASP's error in a for the worst test with s-like spin, and for the worst with pure p or d spin, whose a comes from polarisation alone, where there was such a test. Those errors are percentages of the all-electron HSE06 value, and a positive one lies on the side away from zero. With p or d spin, much of r²SCAN's and PBEsol's difference from HSE06 in a is this error in the core's treatment, so b and the atoms' spins compare the functionals more fairly. The field gradients weren't tested in that way. Quadrupole couplings of B, Zn, Ga, Ge and In may be somewhat off. Searching 61 defects again, with three times the random moves, found a lower state at 7 of their 183 stable charges (4%).", "definitions": "Couplings are for H = S·A·I, with the state's whole spin S, and include the sign of the isotope's magnetic moment. The isotropic part a is the contact term. The axial part b is half of the dipolar principal value of largest size, so an axial tensor has a + 2b along its axis and a − b across it. At g = 2, 28.0 MHz splits a line by 1 mT. Vzz is the electric field gradient's principal value of largest size, and η is |Vxx − Vyy|/|Vzz|. In the methods other than HSE06, b and Vzz are from the principal values whose axes lie nearest to HSE06's. An atom's spin is the net spin, in electrons, of all the space that is nearer to it than to any other atom, so a vacancy's is shared among its neighbours. The parts by angular momentum are those within its PAW sphere, which misses much of a diffuse orbital and can take in some of a neighbour's. Places are in Å from the defect's middle. They and the axes are in the Cartesian frame of the primitive cell below. A small v is a vacancy.", "notes": ["In PBEsol on the mesh a level is partly filled, or a filled one lies above an empty one, so there the state isn't a gapped ground state at this spin."], "structure_in_HSE06": {"in_words": "One Zn lies on a 4-fold site of Ga, with 4 P at 2.34 to 2.39 Å. One Cd lies on a 4-fold site of Ga, with 4 P at 2.48 to 2.55 Å. Those two atoms are 3.82 Å apart.", "atoms_as_element_x_y_z_spin": ["Zn -1.35 0.01 1.35 0.03", "Cd 1.35 -0.01 -1.35 0.05", "P 0.02 1.33 2.72 0.01", "P -2.72 1.33 -0.02 0.01", "P -0.09 -1.54 0.10 0.32", "P -2.70 -1.43 2.70 0.12", "P -0.09 1.39 -2.80 0.01", "P 2.80 1.39 0.10 0.01", "P 2.78 -1.51 -2.78 0.09"]}, "spin_on_all_atoms_by_element": {"HSE06": {"Cd": 0.05, "Ga": 0.05, "P": 0.88, "Zn": 0.03}, "DD-PBE0": {"Cd": 0.04, "Ga": 0.07, "P": 0.86, "Zn": 0.03}, "r²SCAN": {"Cd": 0.04, "Ga": 0.05, "P": 0.88, "Zn": 0.03}, "PBEsol": {"Cd": 0.04, "Ga": 0.1, "P": 0.84, "Zn": 0.03}, "PBEsol on the mesh": {"Cd": 0.04, "Ga": 0.1, "P": 0.83, "Zn": 0.03}}, "isotopes": {"¹¹¹Cd": {"I": "1/2", "γ/2π_MHz/T": -9.069, "natural_abundance_percent": 12.8, "tests_on_radicals": {"with s-like spin": {"all_electron_a_in_HSE06_MHz": -3658, "VASP's_error_percent": {"HSE06": -2, "r²SCAN": -4, "PBEsol": 2}}, "VASP's_error_in_b_in_HSE06_percent": 3}}, "⁶⁷Zn": {"I": "5/2", "γ/2π_MHz/T": 2.669, "Q_barn": 0.122, "natural_abundance_percent": 4.1, "tests_on_radicals": {"with s-like spin": {"all_electron_a_in_HSE06_MHz": 577, "VASP's_error_percent": {"HSE06": -2, "r²SCAN": -1, "PBEsol": 0}}, "VASP's_error_in_b_in_HSE06_percent": 3}}, "³¹P": {"I": "1/2", "γ/2π_MHz/T": 17.251, "natural_abundance_percent": 100.0, "tests_on_radicals": {"with s-like spin": {"all_electron_a_in_HSE06_MHz": 1159, "VASP's_error_percent": {"HSE06": 2, "r²SCAN": -4, "PBEsol": 3}}, "with pure p spin": {"all_electron_a_in_HSE06_MHz": 131, "VASP's_error_percent": {"HSE06": 14, "r²SCAN": -21, "PBEsol": 31}}, "VASP's_error_in_b_in_HSE06_percent": -1}}, "⁶⁹Ga": {"I": "3/2", "γ/2π_MHz/T": 10.248, "Q_barn": 0.171, "natural_abundance_percent": 60.108, "tests_on_radicals": {"with s-like spin": {"all_electron_a_in_HSE06_MHz": 1783, "VASP's_error_percent": {"HSE06": 1, "r²SCAN": -4, "PBEsol": 1}}, "with pure p spin": {"all_electron_a_in_HSE06_MHz": -310, "VASP's_error_percent": {"HSE06": 6, "r²SCAN": 39, "PBEsol": 2}}, "VASP's_error_in_b_in_HSE06_percent": 3}}}, "about_the_shells": "No symmetry was imposed on the runs. The approximate point group has those of the crystal's operations that keep the nearby atoms within 0.07 Å (0.2 Å in a flexible network, if its bonds match), and the main spins and their couplings within 15%, in HSE06 or on a mesh if one was run. Spins and tensors are averaged over it, since the supercell and its k-point often have less symmetry than the defect. Where they split like nuclei by more than that, the group found is too low. A shell is the nuclei of one element that lie about as far from the defect's middle and whose principal values match within about 5% of the largest, by symmetry or by chance. Its values are their mean, and its place, neighbours and axis are those of one of them. Only the defect's own atoms, those with the most spin and the most strongly coupled are given, and none that lies nearly as close to the defect's image in the next cell. The values are for one frozen structure, whose spin can be gathered on fewer atoms than ESR finds. A real centre that hops or tunnels between like distortions shows their average, and one on another of the host's sites may differ.", "approximate_point_group": "Cs", "shells": [{"nucleus": "¹¹¹Cd", "count": 1, "role": "the defect's own", "place_Å": "1.35 -0.01 -1.35", "from_the_nearest_atom_with_the_most_spin_Å": 2.55, "neighbours": "4 P at 2.48 to 2.55 Å", "spin_on_each_atom": {"HSE06": 0.05, "DD-PBE0": 0.045, "r²SCAN": 0.043, "PBEsol": 0.04, "PBEsol on the mesh": 0.038}, "spin_in_its_sphere_in_HSE06": {"s": -0.005, "p": 0.027, "d": 0.016, "f": 0.001}, "isotropic_a_MHz": {"HSE06": 148, "DD-PBE0": 104, "r²SCAN": 101, "PBEsol": 45.9, "PBEsol on the mesh": 42.6}, "axial_b_MHz": {"HSE06": -34.5, "DD-PBE0": -29.4, "r²SCAN": -28.1, "PBEsol": -23.7, "PBEsol on the mesh": -20.5}, "principal_values_in_HSE06_MHz": [187, 178, 78.8], "axis_of_b_in_HSE06": "-0.64 -0.42 0.64"}, {"nucleus": "⁶⁷Zn", "count": 1, "role": "the defect's own", "place_Å": "-1.35 0.01 1.35", "from_the_nearest_atom_with_the_most_spin_Å": 2.36, "neighbours": "4 P at 2.34 to 2.39 Å", "spin_on_each_atom": {"HSE06": 0.027, "DD-PBE0": 0.027, "r²SCAN": 0.026, "PBEsol": 0.027, "PBEsol on the mesh": 0.026}, "spin_in_its_sphere_in_HSE06": {"s": -0.003, "p": 0.01, "d": 0.013}, "isotropic_a_MHz": {"HSE06": -16.6, "DD-PBE0": -12.0, "r²SCAN": -12.6, "PBEsol": -5.91, "PBEsol on the mesh": -5.51}, "axial_b_MHz": {"HSE06": 3.04, "DD-PBE0": 2.8, "r²SCAN": 2.78, "PBEsol": 2.43, "PBEsol on the mesh": 2.14}, "principal_values_in_HSE06_MHz": [-21.2, -18.0, -10.5], "axis_of_b_in_HSE06": "-0.70 0.11 0.70", "quadrupole_coupling_eQVzz/h_MHz": {"HSE06": 10.5, "DD-PBE0": 9.72, "r²SCAN": 9.69, "PBEsol": 8.62, "PBEsol on the mesh": 8.03}, "η_in_HSE06": 0.3}, {"nucleus": "³¹P", "count": 1, "role": "the one with the most spin in HSE06", "place_Å": "-0.09 -1.54 0.10", "neighbours": "2 Ga at 2.31 Å, 1 Zn at 2.36 Å and 1 Cd at 2.55 Å", "spin_on_each_atom": {"HSE06": 0.322, "DD-PBE0": 0.261, "r²SCAN": 0.259, "PBEsol": 0.196, "PBEsol on the mesh": 0.184}, "spin_in_its_sphere_in_HSE06": {"s": 0.006, "p": 0.187}, "isotropic_a_MHz": {"HSE06": 64.7, "DD-PBE0": 46.4, "r²SCAN": 95.5, "PBEsol": 49.5, "PBEsol on the mesh": 45.6}, "axial_b_MHz": {"HSE06": 122, "DD-PBE0": 99.2, "r²SCAN": 96.2, "PBEsol": 74.1, "PBEsol on the mesh": 64.4}, "principal_values_in_HSE06_MHz": [309, -58.4, -56.1], "axis_of_b_in_HSE06": "-0.69 -0.22 0.69"}, {"nucleus": "³¹P", "count": 1, "place_Å": "-2.70 -1.43 2.70", "from_the_nearest_atom_with_the_most_spin_Å": 3.69, "neighbours": "3 Ga at 2.34 to 2.36 Å and 1 Zn at 2.39 Å", "spin_on_each_atom": {"HSE06": 0.118, "DD-PBE0": 0.108, "r²SCAN": 0.109, "PBEsol": 0.092, "PBEsol on the mesh": 0.08}, "spin_in_its_sphere_in_HSE06": {"s": 0.006, "p": 0.072}, "isotropic_a_MHz": {"HSE06": 90.3, "DD-PBE0": 74.2, "r²SCAN": 99.4, "PBEsol": 67.5, "PBEsol on the mesh": 60.6}, "axial_b_MHz": {"HSE06": 46.9, "DD-PBE0": 43.0, "r²SCAN": 41.8, "PBEsol": 36.0, "PBEsol on the mesh": 30.1}, "principal_values_in_HSE06_MHz": [184, 44.3, 42.5], "axis_of_b_in_HSE06": "-0.66 -0.37 0.66"}, {"nucleus": "³¹P", "count": 1, "place_Å": "2.78 -1.51 -2.78", "from_the_nearest_atom_with_the_most_spin_Å": 4.07, "neighbours": "3 Ga at 2.33 to 2.35 Å and 1 Cd at 2.51 Å", "spin_on_each_atom": {"HSE06": 0.088, "DD-PBE0": 0.082, "r²SCAN": 0.082, "PBEsol": 0.071, "PBEsol on the mesh": 0.069}, "spin_in_its_sphere_in_HSE06": {"s": 0.003, "p": 0.053}, "isotropic_a_MHz": {"HSE06": 43.3, "DD-PBE0": 33.5, "r²SCAN": 51.9, "PBEsol": 31.9, "PBEsol on the mesh": 31.9}, "axial_b_MHz": {"HSE06": 34.6, "DD-PBE0": 32.1, "r²SCAN": 31.2, "PBEsol": 27.5, "PBEsol on the mesh": 24.8}, "principal_values_in_HSE06_MHz": [113, 9.2, 8.08], "axis_of_b_in_HSE06": "-0.68 0.27 0.68"}, {"nucleus": "⁶⁹Ga", "count": 2, "place_Å": "-1.36 -2.81 -1.37", "from_the_nearest_atom_with_the_most_spin_Å": 2.31, "neighbours": "4 P at 2.31 to 2.37 Å", "spin_on_each_atom": {"HSE06": -0.001, "DD-PBE0": 0.001, "r²SCAN": -0.001, "PBEsol": 0.003, "PBEsol on the mesh": 0.003}, "spin_in_its_sphere_in_HSE06": {"s": -0.003, "p": -0.007, "d": 0.008}, "isotropic_a_MHz": {"HSE06": -45.6, "DD-PBE0": -35.4, "r²SCAN": -35.2, "PBEsol": -24.3, "PBEsol on the mesh": -22.9}, "axial_b_MHz": {"HSE06": -1.02, "DD-PBE0": -0.91, "r²SCAN": -1.2, "PBEsol": -0.82, "PBEsol on the mesh": -0.72}, "principal_values_in_HSE06_MHz": [-47.7, -44.7, -44.5], "axis_of_b_in_HSE06": "0.48 0.38 0.79"}, {"nucleus": "³¹P", "count": 2, "place_Å": "0.01 -4.17 2.74", "from_the_nearest_atom_with_the_most_spin_Å": 3.73, "neighbours": "4 Ga at 2.35 to 2.37 Å", "spin_on_each_atom": {"HSE06": 0.027, "DD-PBE0": 0.026, "r²SCAN": 0.026, "PBEsol": 0.024, "PBEsol on the mesh": 0.021}, "spin_in_its_sphere_in_HSE06": {"s": 0.001, "p": 0.018}, "isotropic_a_MHz": {"HSE06": 12.6, "DD-PBE0": 9.84, "r²SCAN": 17.5, "PBEsol": 10.4, "PBEsol on the mesh": 9.22}, "axial_b_MHz": {"HSE06": 11.8, "DD-PBE0": 11.1, "r²SCAN": 10.9, "PBEsol": 9.91, "PBEsol on the mesh": 8.49}, "principal_values_in_HSE06_MHz": [36.2, 0.85, 0.74], "axis_of_b_in_HSE06": "-0.50 -0.52 0.69"}, {"nucleus": "³¹P", "count": 1, "place_Å": "-5.44 -1.41 5.44", "from_the_nearest_atom_with_the_most_spin_Å": 7.55, "neighbours": "4 Ga at 2.36 to 2.37 Å", "spin_on_each_atom": {"HSE06": 0.026, "DD-PBE0": 0.027, "r²SCAN": 0.027, "PBEsol": 0.026, "PBEsol on the mesh": 0.019}, "spin_in_its_sphere_in_HSE06": {"s": 0.001, "p": 0.017}, "isotropic_a_MHz": {"HSE06": 12.5, "DD-PBE0": 10.5, "r²SCAN": 19.4, "PBEsol": 11.8, "PBEsol on the mesh": 12.0}, "axial_b_MHz": {"HSE06": 11.1, "DD-PBE0": 11.3, "r²SCAN": 11.2, "PBEsol": 11.0, "PBEsol on the mesh": 7.41}, "principal_values_in_HSE06_MHz": [34.7, 1.64, 1.18], "axis_of_b_in_HSE06": "-0.69 -0.22 0.69"}], "agreement_between_methods": {"about": "Each is against HSE06. The overlap is 1 − Σ|s − s′|/Σ(|s| + |s′|) over all atoms, and is 1 where their spins are the same. The counts and the mean are over the shells above that have a principal value of 5 MHz or more in HSE06, and the mean is of the changes' sizes, in the principal value whose axis lies nearest to that of HSE06's largest.", "DD-PBE0": {"overlap_of_the_atoms'_spins": 0.92, "shells_with_the_same_sign_of_a": "8 of 8", "same_strongest_shell": true, "mean_change_in_the_largest_principal_value_percent": 17}, "r²SCAN": {"overlap_of_the_atoms'_spins": 0.91, "shells_with_the_same_sign_of_a": "8 of 8", "same_strongest_shell": true, "mean_change_in_the_largest_principal_value_percent": 13}, "PBEsol": {"overlap_of_the_atoms'_spins": 0.82, "shells_with_the_same_sign_of_a": "8 of 8", "same_strongest_shell": true, "mean_change_in_the_largest_principal_value_percent": 33}}, "host_crystal": {"space_group": "F-43m", "primitive_cell_Å": ["2.7260 -2.7260 0.0000", "-2.7260 0.0000 -2.7260", "2.7260 2.7260 0.0000"], "supercell_matrix": [[-3, -6, -3], [-3, 0, 3], [-3, 0, -3]], "nearest_image_Å": 16.4}, "run_times": ["a rough start in PBEsol or PBEsol+U, an HSE06 relaxation, and the couplings in HSE06 and then in the three other methods, and in PBEsol on a mesh, in VASP (216 atoms): 8,274 s on 32 vCPUs (AMD EPYC)."]}